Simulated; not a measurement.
{"formula": "LiFeP2O7", "space_group": "P2_1", "property": "band gap and magnetic moments under pressure", "method": {"name": "r²SCAN+U (U = 2.5 eV on Fe), from cells of slightly less and more volume with the shape and atoms relaxed, at 0 K", "program": "dft", "known_error": "In our tests of r²SCAN on nine mostly stiff crystals without moments, the gap's dE/d ln V was on average 1.0 eV from the measured one and its dE/dP 7 meV per GPa, though a soft crystal's error per GPa can be many times that, and those tests say nothing of a magnet's slopes."}, "notes": ["The remaining notes are on the crystal's structure and ground state.", "In our tests on oxides, the gap in r²SCAN with a U missed measured ones by 0.5 eV on average, and was about as often too wide as too narrow.", "r²SCAN+U can choose the wrong magnetic order, or give one to a crystal that really has none."], "caution": "Some of these results are doubtful; see the notes after them.", "structure": {"cell": {"a": 4.838, "b": 8.106, "c": 6.977, "beta": 109.28}, "sites": [["Li", "2a", 0.1768, 0, 0.1671], ["Fe", "2a", 0.2186, 0.3613, 0.2342], ["P", "2a", 0.2075, 0.0768, 0.5824], ["P", "2a", 0.4019, 0.6809, 0.0235], ["O", "2a", 0.0619, 0.5375, 0.3628], ["O", "2a", 0.134, 0.1648, 0.3792], ["O", "2a", 0.1902, 0.8253, 0.9807], ["O", "2a", 0.2458, 0.516, 0.0115], ["O", "2a", 0.3923, 0.9244, 0.5853], ["O", "2a", 0.3996, 0.2088, 0.7438], ["O", "2a", 0.3962, 0.1801, 0.1029]], "relaxed_in": "r²SCAN+U (U = 2.5 eV on Fe)", "starting_structure": "a measured one from the Crystallography Open Database"}, "values": {"gap_slope_with_pressure_meV_per_GPa": null, "gap_slope_with_log_volume_eV": null, "least_direct_gap_slope_with_log_volume_eV": null, "log_moment_slope_with_log_volume": 0.01, "hydrostatic_bulk_modulus_GPa": 60.9}, "ground_state": {"method": "r²SCAN+U", "program": "dft", "energy_above_hull_meV_per_atom": 0, "band_gap_eV": 3.0, "magnetic_order": "antiferromagnetic"}, "notes_on_the_results": {"notes": ["With 2% less and more volume (steps of 0.02 in ln V), and the shape and atoms relaxed, in the same magnetic order, the pressure changes by +1.23 and −1.20 GPa, which is a bulk modulus of 60.9 GPa. Each 1% of volume changes a by 0.32%, b by 0.37% and c by 0.13%, and the angles too.", "The r²SCAN+U gap changes by +52 meV when squeezed and by −67 meV when stretched. Those make no single slope. The squeezed side alone gives a dE/d ln V of −2.62 eV and the stretched side −3.35, and neither counts as a result.", "The least direct gap changes by +56 meV when squeezed and by −65 meV when stretched. Those make no single slope. The squeezed side alone gives a dE/d ln V of −2.79 eV and the stretched side −3.23, and neither counts as a result.", "The integral of the spin density's size, which is 0.45 μB per atom, changes by −0.02% when squeezed and by +0.02% when stretched, so d ln m/d ln V is 0.01."]}, "run_times": {"this_property": ["r²SCAN+U relaxation in a fixed cell, 7 runs (22 atoms, 144 k-points, spin-polarised): from 76 s (4 steps) to 2.6 min (6 steps) on 16 vCPUs (AMD EPYC), summing to 13 min.", "r²SCAN+U single point with band energies, 3 runs (22 atoms, 144 k-points, spin-polarised): from 48 s (bands at 91 k-points) to 79 s (bands at 100 k-points) on 16 vCPUs (AMD EPYC), summing to 3.3 min.", "Together these used 4.5 vCPU-hours."]}}